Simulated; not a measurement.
{"formula": "K4Pa3NpSe8", "space_group": "R-3m", "property": "electric field gradients and quadrupole couplings", "method": {"name": "r²SCAN+rVV10", "program": "dft", "known_error": "In our tests on 74 crystals, none a known magnet or with a U, 83 quadrupole couplings lay typically 10% from the measured ones, but small ones can be far off, and in four salts with nearly degenerate d orbitals Fe's Mössbauer splittings were mostly 1.6 to 3 times too large."}, "notes": ["The gradients are for atoms at rest. Vzz is the tensor's principal value of largest size. A coupling is the size of eQVzz/h, for the isotope's tabulated quadrupole moment Q (Stone, IAEA, INDC(NDS)-0833, 2021). A site's number counts its element's sites in the structure's order.", "Spin–orbit coupling is left out, which can move the gradients at and beside Pa and Np. In our tests it moved some heavy elements' by next to nothing, and Bi's in Bi₂Se₃ by over half.", "The gradients are those of the magnetic state, whose order, uneven filling of the orbitals or slight distortion can give a site a gradient or an asymmetry that the structure's symmetry forbids. Where it makes a site's atoms differ, the largest is given. An NQR line leaves out the hyperfine field of that order, which would split it.", "The remaining notes are on the crystal's structure and ground state.", "Few compounds of Pa have been made, so a missing competing phase is likelier than usual.", "A partly filled 5f shell has several states in r²SCAN, and a calculation can end in one that is up to 0.1 eV per atom above the lowest, with another gap and another ranking of the magnetic orders.", "The ground state's moments on protactinium and neptunium are the spins alone, without the orbital moments that spin–orbit coupling brings. The real moments on protactinium and neptunium, and their order, may be quite different, or they may vanish.", "r²SCAN puts the filled 5f levels of protactinium and neptunium too high and the empty ones too low, so the real gap may be much wider than r²SCAN's.", "r²SCAN+rVV10 can choose the wrong magnetic order, or give one to a crystal that really has none."], "caution": "Some of these results are doubtful; see the notes after them.", "structure": {"cell": {"a": 8.385, "c": 23.045}, "sites": [["K", "3a", 0, 0, 0], ["K", "9e", 0.5, 0, 0], ["Pa", "9d", 0.5, 0, 0.5], ["Np", "3b", 0, 0, 0.5], ["Se", "6c", 0, 0, 0.2394], ["Se", "18h", 0.1663, 0.8337, 0.0949]], "relaxed_in": "r²SCAN+rVV10", "starting_structure": "a calculated one from the Alexandria database"}, "values": {"sites": {"K1": {"Vzz_1e21_V_per_m2": -1.45, "asymmetry": 0.0, "Vzz_axis": "along c", "isotope": "39K", "quadrupole_coupling_size_MHz": 2.12, "highest_NQR_line_MHz": 1.06}, "K2": {"Vzz_1e21_V_per_m2": -1.33, "asymmetry": 0.27, "Vzz_axis": "at 42° to its shortest bond (to Se)", "isotope": "39K", "quadrupole_coupling_size_MHz": 1.93, "highest_NQR_line_MHz": 0.979}, "Pa": {"Vzz_1e21_V_per_m2": null}, "Np": {"Vzz_1e21_V_per_m2": null}, "Se1": {"Vzz_1e21_V_per_m2": -1.04, "asymmetry": 0.0}, "Se2": {"Vzz_1e21_V_per_m2": -1.78, "asymmetry": 0.94}}}, "ground_state": {"method": "r²SCAN+rVV10", "program": "dft", "energy_above_hull_meV_per_atom": 30, "magnetic_order": "antiferromagnetic"}, "notes_on_the_results": {"notes": ["In 10²¹ V/m², Vzz comes out as −13.7 (asymmetry 0.16) at Pa and +7.03 (asymmetry 0.00) at Np. That isn't given as a value, since the f shell may be partly filled, and this calculation can't be relied on for which of its orbitals are filled.", "Where the asymmetry is near 1, Vzz's sign and axis say little.", "The remaining notes are on the crystal's structure and ground state.", "The ground state's band edges weren't searched for again with spin–orbit coupling, so its gap with that may be too wide."]}, "run_times": {"this_property": ["r²SCAN+rVV10 single point with electric field gradients (32 atoms, 49 k-points, spin-polarised): 2.4 min on 16 vCPUs (AMD EPYC)."]}}